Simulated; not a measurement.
{"formula": "C12H8Br2N4Ni", "space_group": "P-1", "property": "Bader charges", "method": {"name": "r²SCAN+rVV10, with Bader's analysis of the density", "program": "our DFT code", "known_error": "In our tests on over 100 crystals, our DFT code's and VASP's mean charges of an element differed by 0.01 e in the median, and by about 0.3 e at most, in perchlorates, where our DFT code's match a calculation with all the electrons."}, "notes": ["Sites are numbered by element in the order of the structure's list, and are given only where an element's atoms differ by 0.05 e or more.", "A Bader charge is not an oxidation state: in a salt it's usually smaller, and in an alloy it also counts how the atoms share the space.", "Our own script averages the atoms' charges, and gives any maximum of the density on a bond between two like atoms of a non-metal or metalloid to those atoms.", "The remaining notes are on the crystal's structure and ground state.", "Without a U, the gap in r²SCAN+rVV10 of a compound with moments on an open d shell can be several times too narrow.", "r²SCAN+rVV10 can choose the wrong magnetic order, or give one to a crystal that really has none."], "caution": "The crystal's structure or ground state is in some doubt; see the notes after the results.", "structure": {"cell": {"a": 3.678, "b": 13.382, "c": 13.474, "alpha": 86.18, "beta": 84.38, "gamma": 82.86}, "sites": [["Ni", "1a", 0, 0, 0], ["Ni", "1g", 0, 0.5, 0.5], ["C", "2i", -0.001, 0.3458, 0.6713], ["C", "2i", 0.044, 0.6921, 0.2305], ["C", "2i", 0.1208, 0.627, 0.1538], ["C", "2i", 0.1003, 0.4909, 0.2802], ["C", "2i", 0.0922, -0.0001, 0.7793], ["C", "2i", 0.1482, 0.5236, 0.1797], ["C", "2i", 0.1462, 0.838, 0.8484], ["C", "2i", 0.1829, 0.0406, 0.6025], ["C", "2i", 0.1727, 0.9663, 0.683], ["C", "2i", 0.2267, 0.7986, 0.7549], ["C", "2i", 0.2434, 0.8627, 0.6699], ["C", "2i", 0.2284, 0.4494, 0.1075], ["N", "2i", 0.0306, 0.5548, 0.3532], ["N", "2i", 0.0816, 0.9376, 0.8606], ["N", "2i", 0.1892, 0.1047, 0.5405], ["N", "2i", 0.2957, 0.386, 0.052], ["H", "2i", -0.0187, 0.2275, 0.7862], ["H", "2i", 0.0574, 0.2964, 0.6099], ["H", "2i", 0.0358, 0.0793, 0.7916], ["H", "2i", 0.1209, 0.4114, 0.3026], ["H", "2i", 0.1595, 0.6544, 0.0766], ["H", "2i", 0.1337, 0.7894, 0.9158], ["H", "2i", 0.2785, 0.7177, 0.7489], ["H", "2i", 0.3083, 0.8343, 0.5961], ["Br", "2i", 0.4275, 0.6264, 0.5392], ["Br", "2i", 0.4649, 0.1244, 0.9424]], "relaxed_in": "r²SCAN+rVV10", "starting_structure": "a measured one from the Crystallography Open Database"}, "values": {"mean_charges_e": {"Ni": 1.06, "C": 0.36, "N": -1.29, "H": 0.12, "Br": -0.57}, "charges_of_unlike_sites_e": {"C1": 0.52, "C2": 0.01, "C3": 0.01, "C4": 0.59, "C5": 0.59, "C6": 0.08, "C7": 0.53, "C8": 0.94, "C9": 0.09, "C10": 0.0, "C11": 0.01, "C12": 0.93, "N1": -1.32, "N2": -1.32, "N3": -1.26, "N4": -1.26, "H1": 0.08, "H2": 0.14, "H3": 0.1, "H4": 0.11, "H5": 0.15, "H6": 0.13, "H7": 0.08, "H8": 0.16}, "mean_basin_volumes_Å3": {"Ni": 10.3, "C": 10.6, "N": 17.8, "H": 5.9, "Br": 32.9}}, "ground_state": {"method": "r²SCAN+rVV10", "program": "our DFT code", "energy_above_hull_meV_per_atom": 276, "magnetic_order": "ferrimagnetic", "kind_of_order_is_decided_in_this_method": false}, "notes_on_the_results": {"notes": ["The remaining notes are on the crystal's structure and ground state.", "The magnetic order is undecided, since the lowest states are too close to rank with confidence. Its opposed Ni moments are equal, as in an antiferromagnet, and it counts as ferrimagnetic only because no symmetry relates their sites."]}, "run_times": {"this_property": ["Our DFT code, r²SCAN+rVV10 single point with Bader charges (54 atoms, 64 k-points, spin-polarised): 2.7 min on 16 vCPUs (AMD EPYC)."]}}